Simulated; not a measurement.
{"formula": "Rb4Ge(P2S6)2", "space_group": "C2/c", "property": "relaxed structure and ground state", "method": {"name": "rev-vdW-DF2", "program": "VASP 6.6.1", "in_general": "The crystal is relaxed with density functional theory in VASP, a plane-wave PAW code, using rev-vdW-DF2, a nonlocal van der Waals functional, with spin. DFT starts from a learned potential's guess (PET-MAD or PET-OMat) where that lies near the starting structure, and from the starting structure too where the guess goes far. A few collinear magnetic orders are tried wherever a moment survives, and the relaxation keeps the starting symmetry unless such an order lowers it. All this is at 0 K, for perfectly ordered crystals, without zero-point energy, spin–orbit coupling or a Hubbard U. VASP gives the energies, forces and stresses, and our own optimiser moves the atoms and the cell, with the stress corrected for the finite cutoff."}, "values": {"volume_Å3_per_atom": 26.9, "density_g_per_cm3": 2.71, "formation_energy_eV_per_atom": -0.71, "band_gap_eV": 1.91, "least_direct_gap_eV": 1.93, "magnetic_order": "none"}, "structure": {"cell": {"a": 12.155, "b": 7.995, "c": 23.609, "beta": 99.95}, "sites": [["Rb", "8f", 0.0911, 0.0772, 0.1872], ["Rb", "8f", 0.1872, 0.4786, 0.5477], ["Ge", "4e", 0, 0.5286, 0.25], ["P", "8f", 0.0917, 0.2945, 0.873], ["P", "8f", 0.1488, 0.435, 0.3846], ["S", "8f", 0.0438, 0.2981, 0.421], ["S", "8f", 0.0708, 0.3401, 0.6801], ["S", "8f", 0.0715, 0.2128, 0.9495], ["S", "8f", 0.1441, 0.3684, 0.2935], ["S", "8f", 0.1847, 0.1628, 0.8264], ["S", "8f", 0.1917, 0.0639, 0.5777]], "relaxed_in": "rev-vdW-DF2", "starting_structure": "a measured one from the Crystallography Open Database", "before_relaxation": {"space_group": "C2/c", "cell": {"a": 12.322, "b": 8.046, "c": 23.574, "beta": 100.62}, "sites": [["Rb", "8f", 0.0935, 0.0725, 0.1861], ["Rb", "8f", 0.1882, 0.4802, 0.5482], ["Ge", "4e", 0, 0.5259, 0.25], ["P", "8f", 0.0905, 0.2996, 0.8719], ["P", "8f", 0.146, 0.4361, 0.3837], ["S", "8f", 0.0431, 0.303, 0.4194], ["S", "8f", 0.0674, 0.343, 0.6817], ["S", "8f", 0.0683, 0.2154, 0.9465], ["S", "8f", 0.1393, 0.3682, 0.2941], ["S", "8f", 0.1826, 0.1726, 0.8266], ["S", "8f", 0.1983, 0.0642, 0.5784]]}}, "measured": ["Measured at an unlisted temperature: a = 12.322 Å, b = 8.046 Å, c = 23.574 Å and β = 100.62° (Morris et al., Journal of the American Chemical Society, 2012; COD 4119039). The relaxed volume is 1.6% smaller. In the measured cell, the relaxed fractional coordinates put every atom within 0.09 Å of its measured place."], "notes_on_the_results": {"notes": ["Relaxed Rb₄Ge(P₂S₆)₂: space group C2/c, 42 atoms in the primitive cell, 26.90 Å³ per atom, 2.71 g/cm³", "Neighbours: Rb1 has 9 S at 3.25 to 3.83 Å [1 more S at 4.18 Å]. Rb2 has 10 S at 3.39 to 3.91 Å. Ge has 4 S (2 at 2.25 and 2 at 2.27 Å) [GeS₄ tetrahedron, angles 103 to 124°]. P1 and P2 have 3 S at 1.98 to 2.21 Å and 1 P at 2.27 Å. S1 and S5 have 1 P at 1.99 to 2.01 Å and 4 Rb at 3.30 to 3.91 Å. S2 has 1 P at 2.18 Å, 1 Ge at 2.25 Å (P–S–Ge 94°) and 2 Rb at 3.35 and 3.81 Å. S3 and S6 have 1 P at 1.98 to 1.99 Å and 3 Rb at 3.25 to 3.81 Å. S4 has 1 P at 2.21 Å, 1 Ge at 2.27 Å (P–S–Ge 101°) and 3 Rb (1 at 3.40, 1 at 3.58 and 1 at 3.78 Å). The shortest Rb–P distance is 3.82 Å and Rb–Rb 3.99 Å.", "Formation energy: −0.710 eV per atom, from bcc Rb (space group Im-3m), Ge (space group Fd-3m), black P (space group Cmce; measured enthalpies usually start from red P or else from white P, which lies higher) and orthorhombic S₈ (space group Fddd).", "Magnetism: no moments survive from a start with parallel spins.", "Band gap (rev-vdW-DF2): 1.91 eV, indirect, from a point near k = (0.47, 0, −0.47) to a point near k = (0, 0.18, 0). At their nearest, the two edges' k-points lie 0.29 Å⁻¹ apart. The least direct gap is 1.93 eV, at Γ. Here k is in the reciprocal axes of the conventional cell."]}, "run_times": {"this_calculation": ["The learned potential PET-MAD, first guess at the structure, which DFT may not use (42 atoms): 11 s on 4 vCPUs (Intel Xeon).", "VASP, rev-vdW-DF2 single point, 2 runs (42 atoms): 5.4 min (9 k-points, spin-polarised, light settings) and 6.5 min (24 k-points) on 32 vCPUs (AMD EPYC).", "The learned potential PET-OMat, finite-difference Hessian to precondition DFT's relaxation (42 atoms): 11 s on 4 vCPUs (Intel Xeon).", "VASP, rev-vdW-DF2 relaxation (42 atoms, 9 k-points, 5 steps): 20 min on 32 vCPUs (AMD EPYC).", "VASP, rev-vdW-DF2 single point with band energies (42 atoms, 12 k-points, bands at 61 k-points): 20 min on 32 vCPUs (AMD EPYC).", "Together these used 27 vCPU-hours."]}}